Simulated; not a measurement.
{"formula": "Li2PtPoO6", "space_group": "Pnn2", "property": "electric field gradients and quadrupole couplings", "method": {"name": "r²SCAN", "program": "dft", "known_error": "In our tests on 74 crystals, 83 quadrupole couplings of various elements lay typically 10% from the measured ones, and within 25% four times in five, though small ones can be far off."}, "notes": ["The gradients are for atoms at rest. Vzz is the tensor's principal value of largest size. A coupling is the size of eQVzz/h, for the isotope's tabulated quadrupole moment Q (Stone, IAEA, INDC(NDS)-0833, 2021). A site's number counts its element's sites in the structure's order.", "Spin–orbit coupling is left out, which can move the gradients at and beside Pt and Po. In our tests it moved some heavy elements' by next to nothing, and Bi's in Bi₂Se₃ by over half.", "We haven't compared a gradient at Po with measurement, so the known error doesn't cover it.", "The remaining notes are on the crystal's structure and ground state.", "Nearly all the compounds of Po from which the hull is built are copies of like elements' compounds, so a missing competing phase is likelier than usual."], "caution": "Some of these results are doubtful; see the notes after them.", "structure": {"cell": {"a": 4.884, "b": 5.322, "c": 8.599}, "sites": [["Li", "2a", 0, 0, 0], ["Li", "2b", 0, 0.5, 0.3954], ["Pt", "2a", 0, 0, 0.6024], ["Po", "2b", 0, 0.5, 0.79], ["O", "4c", 0.2073, 0.32, 0.6051], ["O", "4c", 0.2138, 0.8381, 0.7704], ["O", "4c", 0.2379, 0.8234, 0.4447]], "relaxed_in": "r²SCAN", "starting_structure": "a guess, made by putting other elements into another crystal's structure, with its cell estimated from like compounds, by learned potentials and a fit to DFT's volumes"}, "values": {"sites": {"Li1": {"Vzz_1e21_V_per_m2": -0.107, "asymmetry": 0.53, "Vzz_axis": "at 30° to its shortest bond (to O)", "isotope": "7Li", "quadrupole_coupling_size_MHz": 0.103, "highest_NQR_line_MHz": 0.054}, "Li2": {"Vzz_1e21_V_per_m2": -0.048, "asymmetry": 0.0, "Vzz_axis": "at 47° to its shortest bond (to O)", "isotope": "7Li", "quadrupole_coupling_size_MHz": 0.046, "highest_NQR_line_MHz": 0.023}, "Pt": {"Vzz_1e21_V_per_m2": null}, "Po": {"Vzz_1e21_V_per_m2": 10.4, "asymmetry": 0.71}, "O1": {"Vzz_1e21_V_per_m2": -14.0, "asymmetry": 0.53, "isotope": "17O", "quadrupole_coupling_size_MHz": 8.64, "highest_NQR_line_MHz": 2.47}, "O2": {"Vzz_1e21_V_per_m2": -13.8, "asymmetry": 0.64, "isotope": "17O", "quadrupole_coupling_size_MHz": 8.57, "highest_NQR_line_MHz": 2.41}, "O3": {"Vzz_1e21_V_per_m2": -13.2, "asymmetry": 0.94, "isotope": "17O", "quadrupole_coupling_size_MHz": 8.17, "highest_NQR_line_MHz": 2.18}}}, "ground_state": {"method": "r²SCAN", "program": "dft", "energy_above_hull_meV_per_atom": 14, "magnetic_order": "none"}, "notes_on_the_results": {"notes": ["In 10²¹ V/m², Vzz comes out as −4.15 (asymmetry 0.86) at Pt. That isn't given as a value, since it's what is left of large parts that cancel, on which our codes have disagreed.", "Where the asymmetry is near 1, Vzz's sign and axis say little.", "The remaining notes are on the crystal's structure and ground state.", "In our tests on compounds of Rh, Ir, Pd, Pt or Au with oxygen or a halogen, so narrow a gap in r²SCAN was typically 45 to 65% narrower than HSE06's, which may itself be too wide."]}, "run_times": {"this_property": ["r²SCAN single point with electric field gradients (20 atoms, 180 k-points): 27 s on 4 vCPUs (Intel Xeon)."]}}